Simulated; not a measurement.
{"formula": "Cu5Zn3", "space_group": "Cmmm", "property": "optical response and colour of a metal", "method": {"name": "r²SCAN", "program": "dft", "known_error": "In our tests on 21 metals, its reflectance near 633 nm missed the measured one by 4 percentage points in the median, but by 19 to 28 in copper, TiN and AuAl₂, and in an earlier test by 38 in VN."}, "notes": ["The spectrum is that of independent particles, without local fields or spin–orbit coupling. The free electrons' damping isn't calculated, but taken as 0.1 eV. The transitions between bands are smeared by 0.1 eV, and their lifetimes, which would smooth peaks and dips, are left out.", "A reflectance is a flat surface's at normal incidence, and the colour is that of its mirror reflection in daylight. They and ε are means over polarisations. The film is free-standing and has that mean ε, and the sunlight is AM1.5G. The sphere is far smaller than the wavelength, and a value for a range is a mean over photon energy. The dip is the lowest clear local minimum from 390 to 750 nm, and its place is only rough.", "r²SCAN puts the filled d bands of Cu too high, so any transitions from them begin too low, in a true metal by some tenths of an eV.", "The lowest plasmon is taken as the first energy at which ε₁ rises through zero with an ε₂ under 2, or under 5 if that zero is sharp. The strongest peak of energy loss can lie far higher. Over 8 eV ε₁ often grazes zero, so the plasmon can be many eV wide, and another zero could have counted. Its energy hasn't been tested against measurement."], "values": {"unscreened_plasma_energy_of_free_electrons_eV": 9.22, "least_unscreened_plasma_energy_over_polarisations_eV": 9.08, "polarisation_of_plasmon_and_onset": "none, as they are those of the mean ε", "lowest_plasmon_eV": 11.89, "interband_onset_eV": null, "reflectance_percent": {"450 nm": 46, "550 nm": 75, "633 nm": 93, "650 nm": 94}, "permittivity_at_633_nm": {"ε1": -15, "ε2": 2.2}, "dip_in_reflectance": {"wavelength_nm": 480, "reflectance_percent": 44}, "interband_ε2": {"0.5 eV": 21, "0.75 eV": 6.4, "1 eV": 3.3, "1.25 eV": 2.0, "1.5 eV": 1.4, "2 eV": 1.2, "3 eV": 10, "5 eV": 5.8}, "plasmonic_quality_−ε1/ε2_at_633_nm": 6.9, "colour_CIELAB": {"L*": 89, "a*": 10, "b*": 26, "C*": 28}, "sunlight_absorbed_by_an_opaque_piece_percent": 16, "daylight_through_a_10_nm_film_percent": 57, "width_of_hyperbolic_range_eV": 0.0, "absorption_of_a_small_sphere_in_water_um2_per_um3": {"400 to 700 nm": 26, "700 to 1350 nm": 0.52}, "mean_interband_ε2_from_800_to_2500_nm": 5.1}, "structure": {"cell": {"a": 7.035, "b": 7.452, "c": 3.719}, "sites": [["Cu", "2a", 0, 0, 0], ["Cu", "4e", 0.25, 0.25, 0], ["Cu", "4h", 0.2533, 0, 0.5], ["Zn", "2b", 0.5, 0, 0], ["Zn", "4j", 0, 0.2414, 0.5]], "relaxed_in": "r²SCAN", "starting_structure": "a calculated one from the Alexandria database"}, "ground_state": {"method": "r²SCAN", "program": "dft", "energy_above_hull_meV_per_atom": 5, "magnetic_order": "none"}, "notes_on_the_results": {"notes": ["The free electrons' plasma energy is 9.22 eV (9.2 along a, 9.1 along b and 9.4 along c). With the transitions between bands, the lowest plasmon lies at 11.89 eV, where the mean ε₁ rises through zero and ε₂, with the free electrons' part, is 1.6.", "Up to 8 eV, the mean ε₂ of the transitions between bands has a local peak of 10 at 3.0 eV. It is already over 1 at 0.3 eV, the lowest energy that is looked at, so no onset is given. A clear window, in which it stays under 1 just above the plasmon, is looked for only where the plasmon lies under 5 eV.", "Between 0.5 and 5 eV, a small sphere of it in water absorbs with its most prominent peak at 2.37 eV, where its cross-section for each volume is 54 μm² per μm³ and ε is −4.4 + 4.3i for the polarisation that absorbs most. By 5 eV that cross-section has risen further, to 90. The sphere's plasmon needs ε₁ near −3.5 and a small ε₂."]}, "run_times": {"this_property": ["r²SCAN single point with independent-particle optics (8 atoms, 588 k-points, 294-point k-mesh for the optics, 100 bands, k·p interpolation between the k-points): 1.7 min on 4 vCPUs (AMD EPYC)."]}}